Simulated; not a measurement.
{"formula": "Ba2CeCu2S5", "space_group": "C2/m", "property": "relaxed structure and formation energy", "method": {"name": "r²SCAN", "program": "dft", "known_error": "On compounds other than oxides and halides in our tests, it missed measured formation enthalpies by 0.06 eV per atom and volumes by 1.6% on average. Its competing phases and elements may have used any of our builds. Put on one zero, their energies agreed within 0.13 meV per atom in nine of ten, but about one magnetic run in fifty ended in another state."}, "notes": ["A learned potential took the relaxation's first steps, and DFT finished it. No distortion of lower symmetry was looked for, except any that an order of spins or orbitals brings, so the crystal may be unstable against one.", "The hull is built from a list of measured and predicted phases of these elements, in the same method. Most of those were relaxed by a learned potential and then loosely by DFT, which in a few left the potential's cell as it was.", "In our tests the cohesive energies of 22 transition metals missed by 0.4 eV per atom on average, and a compound carries its elements' errors in proportion.", "A label such as S1 counts that element's sites, in the structure's order.", "The formation energy is relative to bcc Ba, fcc Ce, fcc Cu and orthorhombic S₈.", "Our list of phases has no other structure of this formula, so none was compared.", "r²SCAN leaves the 4f electron of trivalent Ce at the Fermi level, which can make an insulator a metal. A partly filled 4f shell has several states in r²SCAN, and a calculation can end in one that is up to 0.1 eV per atom above the lowest.", "r²SCAN puts Cu's and Ag's filled d levels too high, so such a compound's gap is typically 0.6 to 1.1 eV too narrow, and can close."], "caution": "Some of these results are doubtful; see the notes after them.", "values": {"formation_energy_eV_per_atom": -1.771, "energy_above_hull_meV_per_atom": 0, "cohesive_energy_eV_per_atom": 4.83, "band_gap_eV": 0.38, "gap_is_direct": false, "least_direct_gap_eV": 0.48, "density_g_per_cm3": 4.95, "volume_Å3_per_atom": 23.53, "magnetic_order": "none", "dimensions_of_bonding": 3, "is_polar": false, "nearest_neighbours_Å": {"Cu–S": 2.31, "Ce–S": 2.71, "Ba–S": 3.09}, "neighbours": {"Ba": "8 S at 3.09 to 3.45 Å", "Ce": "6 S (2 at 2.71 and 4 at 2.78 Å) and 4 Cu at 3.27 Å [CeS₆ octahedron, angles 85 to 95°]", "Cu": "4 S (1 at 2.31, 1 at 2.33 and 2 at 2.37 Å) and 2 Ce at 3.27 Å [CuS₄ tetrahedron, angles 104 to 119°]", "S1": "2 Cu at 2.31 Å (180° apart) and 4 Ba at 3.09 Å", "S2": "2 Cu at 2.37 Å (119° apart), 1 Ce at 2.71 Å and 3 Ba (2 at 3.21 and 1 at 3.45 Å)", "S3": "1 Cu at 2.33 Å, 2 Ce at 2.78 Å and 3 Ba (2 at 3.40 and 1 at 3.41 Å)"}, "shortest_distances_of_other_pairs_Å": {"Ba–Cu": 3.66}, "lowest_mixture_of_other_formulas": [{"formula": "Ba2CeCu4S6", "space_group": "P2_1/c", "share_of_atoms": 0.487, "formation_energy_eV_per_atom": -1.42, "structure_is_by_analogy": true}, {"formula": "BaCeCuS3", "space_group": "Cmcm", "share_of_atoms": 0.3, "formation_energy_eV_per_atom": -1.965, "structure_is_by_analogy": true}, {"formula": "Ba2CeS6", "space_group": "P4_2/nmc", "share_of_atoms": 0.113, "formation_energy_eV_per_atom": -1.846, "structure_is_by_analogy": true}, {"formula": "BaS", "space_group": "Fm-3m", "share_of_atoms": 0.1, "formation_energy_eV_per_atom": -2.428, "structure_is_from": "the Materials Project"}], "energy_above_that_mixture_meV_per_atom": -39}, "structure": {"cell": {"a": 13.632, "b": 4.094, "c": 9.367, "beta": 115.78}, "sites": [["Ba", "4i", 0.1771, 0, 0.6967], ["Ce", "2a", 0, 0, 0], ["Cu", "4i", 0.4479, 0, 0.7035], ["S", "2d", 0, 0.5, 0.5], ["S", "4i", 0.1437, 0, 0.3102], ["S", "4i", 0.3883, 0, 0.0672]], "relaxed_in": "r²SCAN", "before_relaxation": {"source": "a guess, made by putting other elements into another crystal's structure, and relaxing or resizing it with learned potentials", "space_group": "C2/m", "cell": {"a": 13.649, "b": 4.087, "c": 9.368, "beta": 115.87}, "sites": [["Ba", "4i", 0.1785, 0, 0.6955], ["Ce", "2a", 0, 0, 0], ["Cu", "4i", 0.4501, 0, 0.7055], ["S", "2d", 0, 0.5, 0.5], ["S", "4i", 0.1423, 0, 0.3112], ["S", "4i", 0.3877, 0, 0.0656]]}}, "notes_on_the_results": {"notes": ["With a gap as narrow as this crystal's, r²SCAN can put the wrong valley lowest, as it does in Ge.", "Through its 8 S, Ba shares faces with 2 Ba, edges with 5 Ba, 3 Ce and 5 Cu, and corners with 2 Ba, 3 Ce and 3 Cu. Through its 6 S, Ce shares edges with 6 Ba, 2 Ce and 4 Cu, and corners with 6 Ba. Through its 4 S, Cu shares edges with 5 Ba and 2 Ce, and corners with 3 Ba and 3 Cu (Cu–S–Cu 119 to 180°).", "The relaxed crystal is itself among the listed phases, one built by analogy with a form of Ba₂Cu₂US₅.", "No lower state came from starting with parallel or opposed spins.", "The band gap is indirect, from Γ to the zone-boundary point k = (0.5, 0.5, 0). The least direct gap lies at the zone-boundary point k = (0, 0, 0.5). Here k is in the reciprocal axes of the conventional cell.", "Its Ce comes out tetravalent, with no moment, which is doubtful in a compound without N, O, F or Cl: in our tests Ce was trivalent in all 30 such compounds that had a gap and a measured structure, though most of their formulas ask for that. So the real crystal, if it exists, may have moments on Ce, and then a narrower gap or none, whatever the method's usual error."]}, "run_times": {"relaxation_and_ground_state": ["The learned potential PET-MAD, first guess at the structure, which DFT may not use (10 atoms): 16 s on 4 vCPUs (AMD EPYC).", "r²SCAN single point, 9 runs (10 atoms): from 8 s (60 k-points, light settings) to 43 s (189 k-points) on 4 vCPUs (Intel Xeon), summing to 2.7 min.", "r²SCAN single point, 4 runs (20 atoms, spin-polarised, light settings): from 7 s (36 k-points) to 22 s (30 k-points) on 16 vCPUs, summing to 52 s.", "r²SCAN relaxation (10 atoms, 108 k-points, 5 steps): 20 s on 16 vCPUs (Intel Xeon).", "r²SCAN single point with band energies (10 atoms, 108 k-points, bands at 179 k-points): 9 s on 16 vCPUs (Intel Xeon).", "r²SCAN single point with band energies (10 atoms, 108 k-points, bands at 52 k-points): 19 s on 4 vCPUs (Intel Xeon).", "Together these used 35 vCPU-minutes."]}}